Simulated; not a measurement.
{"formula": "Au9ZnIn2", "space_group": "P-1", "property": "plasma frequency and Fermi velocity", "method": {"name": "r²SCAN", "program": "The DFT code and BoltzTraP2 26.3.1", "known_error": "In our tests on 28 metals, its plasma frequencies missed the measured ones by 13% in the median and were mostly too high, most of all in the magnets Fe and FeSn, at 1.7 and 2.6 times the measured."}, "notes": ["BoltzTraP2 interpolated the bands from 11179 irreducible k-points. The sums over the Fermi surface are at 300 K, without spin–orbit coupling. The plasma frequency is Drude's, unscreened. All electrons are taken to have one mean free path λ, which isn't calculated. Correlations that make electrons heavier are left out."], "caution": "The crystal's structure or ground state is in some doubt; see the notes after the results.", "values": {"plasma_frequency_eV": 6.06, "rms_fermi_velocity_1e5_m_per_s": 10.1, "resistivity_times_mean_free_path_1e-16_ohm_m2": 14.3, "lowest_plasma_frequency_eV": 5.75, "highest_plasma_frequency_eV": 6.32, "resistivity_times_mean_free_path_along_best_axis_1e-16_ohm_m2": 13.6, "resistivity_times_mean_free_path_along_worst_axis_1e-16_ohm_m2": 15.4}, "structure": {"cell": {"a": 5.269, "b": 6.465, "c": 7.503, "alpha": 72.75, "beta": 73.82, "gamma": 73.08}, "sites": [["Au", "1a", 0, 0, 0], ["Au", "2i", 0.1464, 0.5378, 0.1116], ["Au", "2i", 0.1566, 0.0962, 0.3027], ["Au", "2i", 0.1851, 0.6401, 0.4436], ["Au", "2i", 0.3338, 0.1989, 0.671], ["Zn", "1d", 0.5, 0, 0], ["In", "2i", 0.3933, 0.698, 0.7336]], "relaxed_in": "r²SCAN", "starting_structure": "a calculated one from the Alexandria database"}, "ground_state": {"method": "r²SCAN", "program": "dft", "energy_above_hull_meV_per_atom": 40, "magnetic_order": "none"}, "notes_on_the_results": {"notes": ["The plasma frequency is 6.32 eV at 6° from [01−1], 6.10 at 7° from the normal to the bc plane and 5.75 at 12° from [011], with a root mean square of 6.06. On their own k-mesh, these sums have 0.26 states per eV and atom at the Fermi level.", "The resistivity times λ is 13.6 × 10⁻¹⁶ Ω m² at 24° from [1−11], 13.9 at 17° from [11−1] and 15.4 at 15° from [011], with a harmonic mean of 14.3.", "The remaining notes are on the crystal's structure and ground state.", "The crystal's relaxation moved far from the starting structure."]}, "run_times": {"this_property": ["r²SCAN single point with band energies, 26 runs (12 atoms, 224 k-points): from 22 s (bands at 442 k-points) to 91 s (bands at 860 k-points) on 16 vCPUs, summing to 22 min.", "BoltzTraP2, band interpolation and Boltzmann transport, 3 runs (12 atoms, 5 bands): from 10 s (169 irreducible k-points) to 18 s (1,288 irreducible k-points) on 4 vCPUs (Intel Xeon), summing to 40 s.", "BoltzTraP2, band interpolation and Boltzmann transport, 2 runs (12 atoms, 5 bands): 36 s (3,801 irreducible k-points) and 5.8 min (11,179 irreducible k-points) on 32 vCPUs (AMD EPYC).", "Together these used 9.4 vCPU-hours."]}}